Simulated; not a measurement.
{"formula": "SrAl2O4", "space_group": "P2_1", "property": "lattice thermal conductivity", "of": {"temperature_K": 300}, "method": {"name": "the phonons' Boltzmann equation with three-phonon, four-phonon and isotope scattering, and wave-like tunnelling between branches, on forces from r²SCAN", "program": "The DFT code, phono3py 4.13 and FourPhonon 1.3, with our own scripts for the force constants", "known_error": "In our test of r²SCAN near 300 K on 44 crystals that are bonded in three dimensions, it lay typically 13% above single crystals' measured values and 50% above polycrystals', and one in ten was off by a factor of 2."}, "notes": ["The conductivity is a mean over directions, for the perfect lattice as it is at 0 K, whether or not that survives to this temperature.", "The force constants were fitted to the forces in 142 randomly displaced supercells, with Born charges found by perturbation theory with r²SCAN.", "The strongest bonds set the cubic forces' share, which says little of a loosely held atom.", "The carriers' medians are weighted by the heat that each mode carries, and that of the free path needn't be the product of the other two. These medians follow whichever modes still carry the heat, so more scattering can raise them.", "Branches are counted from the lowest at each wavevector.", "The phonons' mesh has 225 wavevectors, and a listed mode's share of the heat is that of all its equivalent wavevectors together. The modes nearest Γ also stand for the longer waves that the mesh misses, so their shares, and those of the lowest frequencies, depend on the mesh.", "Tunnelling between branches is in the conductivity, and is left out of the shares of the heat and of the medians. Tunnelling isn't calculated again for any figure in grains, with one isotope or without four-phonon scattering.", "The grains' walls are taken to scatter every phonon.", "Wavevectors q are in the reciprocal axes of the conventional cell.", "The remaining notes are on the crystal's structure and ground state.", "The gap in r²SCAN is typically 20 to 30% too narrow, by our tests."], "values": {"conductivity_W_per_m_K": 2.7, "conductivity_by_axis_W_per_m_K": {"a": 2.8, "b": 2.5, "c": 2.8}, "isotopically_pure_conductivity_W_per_m_K": 2.7, "conductivity_in_100_nm_grains_W_per_m_K": 2.1, "lattice_thermal_diffusivity_mm2_per_s": 1.3, "isochoric_heat_capacity_MJ_per_m3_K": 2.11, "heat_carriers": {"median_free_path_nm": 30, "median_speed_km_per_s": 3.1, "median_lifetime_ps": 9.6, "percent_of_heat_capacity_that_carries_half_the_heat": 0.45}, "frequency_below_which_heat_is_carried_cm-1": {"50%": 50, "90%": 342}, "percent_of_heat_by_frequency_cm-1": {"0 to 100": 72, "100 to 200": 8, "200 to 300": 6, "300 to 400": 7, "400 to 500": 2, "500 to 600": 2, "over 600": 3}, "percent_of_heat_by_branch": {"1": 22, "2": 27, "3": 18, "4": 3, "5": 1, "6": 1, "7 to 84": 28}, "modes_that_carry_the_most_heat": [{"branch": 3, "at": "q = (1/9, 0, 0)", "equivalent_wavevectors": 2, "frequency_cm-1": 49, "speed_km_per_s": 6.4, "lifetime_ps": 14, "percent_of_heat": 4.5}, {"branch": 3, "at": "q = (0, 1/5, 0)", "equivalent_wavevectors": 2, "frequency_cm-1": 49, "speed_km_per_s": 6.0, "lifetime_ps": 14, "percent_of_heat": 4.1}, {"branch": 1, "at": "q = (1/9, 0, 0)", "equivalent_wavevectors": 2, "frequency_cm-1": 24, "speed_km_per_s": 3.3, "lifetime_ps": 43, "percent_of_heat": 3.6}, {"branch": 2, "at": "q = (1/9, 0, 0)", "equivalent_wavevectors": 2, "frequency_cm-1": 29, "speed_km_per_s": 4.1, "lifetime_ps": 28, "percent_of_heat": 3.5}, {"branch": 2, "at": "q = (0, 0, 1/5)", "equivalent_wavevectors": 2, "frequency_cm-1": 32, "speed_km_per_s": 3.9, "lifetime_ps": 23, "percent_of_heat": 3.1}, {"branch": 2, "at": "q = (0, 1/5, 1/5)", "equivalent_wavevectors": 4, "frequency_cm-1": 41, "speed_km_per_s": 3.6, "lifetime_ps": 16, "percent_of_heat": 3.0}, {"branch": 1, "at": "q = (0, 1/5, 0)", "equivalent_wavevectors": 2, "frequency_cm-1": 26, "speed_km_per_s": 3.4, "lifetime_ps": 30, "percent_of_heat": 2.8}, {"branch": 1, "at": "q = (1/9, 1/5, 0)", "equivalent_wavevectors": 4, "frequency_cm-1": 35, "speed_km_per_s": 3.1, "lifetime_ps": 20, "percent_of_heat": 2.8}], "heat_capacity_weighted_anharmonic_linewidth_percent_of_frequency": 2.2, "cubic_forces_at_classical_thermal_displacements_percent_of_harmonic": 15, "four_phonon_percent_of_heat_carrying_phonons_scattering": 10, "tunnelling_percent_of_conductivity": 21}, "structure": {"cell": {"a": 5.164, "b": 8.808, "c": 8.445, "beta": 93.5}, "sites": [["Sr", "2a", 0.199, 0, 0.0303], ["Sr", "2a", 0.2516, 0.9929, 0.4898], ["Al", "2a", 0.2, 0.323, 0.32], ["Al", "2a", 0.2222, 0.3247, 0.7082], ["Al", "2a", 0.2713, 0.6547, 0.2], ["Al", "2a", 0.2883, 0.662, 0.8099], ["O", "2a", 0.0623, 0.1985, 0.8287], ["O", "2a", 0.0979, 0.8276, 0.7941], ["O", "2a", 0.1016, 0.5093, 0.7322], ["O", "2a", 0.1181, 0.275, 0.5131], ["O", "2a", 0.3439, 0.5027, 0.3282], ["O", "2a", 0.3541, 0.6064, 0.0082], ["O", "2a", 0.4083, 0.1769, 0.2687], ["O", "2a", 0.4369, 0.8218, 0.2639]], "relaxed_in": "r²SCAN", "starting_structure": "a measured one from the Crystallography Open Database"}, "ground_state": {"method": "r²SCAN", "program": "dft", "energy_above_hull_meV_per_atom": 0, "magnetic_order": "none"}, "notes_on_the_results": {"notes": ["The conductivity would be 10% higher without four-phonon scattering, and unchanged in the relaxation-time approximation.", "Our own correction for the longest sound waves, which phono3py's mesh samples poorly, gives 15% of the conductivity.", "A separate calculation of its harmonic spectrum, by frozen waves, found no imaginary mode at its own wavevectors."]}, "run_times": {"this_property": ["Drawing of randomly displaced supercells: 4 s on 4 vCPUs (AMD EPYC).", "r²SCAN single point, 146 runs: from 6 s (84 atoms, 3 k-points) to 27 s (140 atoms, 6 k-points) on 16 vCPUs, summing to 31 min.", "r²SCAN DFPT permittivity and Born charges with their ground state (28 atoms, 24 k-points, further k-points of its own for the field's response): 24 s on 16 vCPUs (AMD EPYC).", "phono3py and FourPhonon, phonon Boltzmann transport with three-phonon scattering and randomly sampled four-phonon processes, after a fit of force constants to given forces (28 atoms, 225 three-phonon q-points): 19 min on 32 vCPUs (Intel Xeon).", "Together these used 19 vCPU-hours."]}}